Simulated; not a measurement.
{"formula": "Na5ReO6", "space_group": "C2/m", "property": "large polarons", "method": {"name": "r²SCAN, by Fröhlich's model and Feynman's solution of it, from the band masses, the Born charges and the vibrations at Γ", "program": "dft", "known_error": "In our tests on six simple semiconductors and halides, the electrons' coupling lay within 20% of the value that follows from measurements in five (listed by Devreese, arXiv:cond-mat/0004497) and was half of it in CuCl (whose measured phonon we took from memory), and holes, edges of d or f bands and compounds of Pb, Bi or Po weren't tested."}, "notes": ["Spin–orbit coupling is left out. Where an edge is made of the levels of Re, other than s levels, it can change that carrier's mass severalfold, and the other values change with the mass.", "Masses are in electron masses, at the polar phonons' energy from each band edge, and α is the Fröhlich coupling. The model leaves out short-range forces, which can trap a carrier whatever its α.", "Here k is in the reciprocal vectors of the cell that is given.", "The remaining notes are on the crystal's structure and ground state.", "The gap in r²SCAN is typically 20 to 30% too narrow, by our tests."], "caution": "Some of these results are doubtful; see the notes after them.", "structure": {"cell": {"a": 5.639, "b": 9.668, "c": 5.564, "beta": 110.62}, "sites": [["Na", "2a", 0, 0, 0], ["Na", "4g", 0, 0.3271, 0], ["Na", "4h", 0, 0.1662, 0.5], ["Re", "2d", 0, 0.5, 0.5], ["O", "4i", 0.2968, 0, 0.7045], ["O", "8j", 0.2088, 0.3613, 0.7136]], "relaxed_in": "r²SCAN", "starting_structure": "a calculated one from the Materials Project"}, "values": {"electron_frohlich_coupling": null, "electron_polaron_binding_meV": null, "electron_polaron_mass_m_e": null, "hole_frohlich_coupling": null, "hole_polaron_binding_meV": null, "hole_polaron_mass_m_e": null, "mean_longitudinal_polar_phonon_meV": 54}, "ground_state": {"method": "r²SCAN", "program": "dft", "energy_above_hull_meV_per_atom": 0, "magnetic_order": "none"}, "notes_on_the_results": {"notes": ["ε∞ is 3.38 and ε₀ is 13.3, and 1/ε∞ − 1/ε₀, as a mean over directions, is 0.216. The longitudinal polar modes that screen most lie between 12 and 90 meV. One mean stands for them only roughly.", "Electrons, at the zone-boundary point k = (0.5, 0.5, −0.5): the conductivity mass is 1.8, and α uses ⟨√m⟩² = 1.8. Summed over the polar modes, α is 4.96, and with a mean phonon of 54 meV the length √(ħ/2mω) is 6.2 Å. The polaron is bound by 289 meV, and its mass is 7.1. None of these numbers for the electrons counts as a value, since in r²SCAN another valley at the zone-boundary point k = (0, 1, 0), or a flat stretch of the band, lies within 0.05 eV of their edge, and the model leaves that out.", "Holes, at the zone-boundary point k = (0.5, 0.5, −0.5): the conductivity mass is 14, and α uses ⟨√m⟩² = 20. Summed over the polar modes, α is 16.14, and with a mean phonon of 55 meV the length √(ħ/2mω) is 1.9 Å. The polaron is bound by 1680 meV, and its mass is 24000. By direction and band, the masses run from about 9.1 to 100 or more, so one mass stands for them only roughly. The polaron's binding and mass are unsure, since so strongly coupled a carrier may well trap itself and hop, which a large polaron's model doesn't describe. None of these numbers for the holes counts as a value, since in r²SCAN another valley at a point near k = (0.29, 1, −0.46), or a flat stretch of the band, lies within 0.05 eV of their edge, and the model leaves that out."]}, "run_times": {"this_property": ["r²SCAN DFPT Γ-point phonons, permittivity and Born charges with their ground state (12 atoms, 5×5×5 k-mesh, further k-points of its own for the field's response): 5 s on one H100 GPU.", "r²SCAN single point with band energies (12 atoms, 4×4×4 k-mesh, bands at 189 k-points): 10 s on 16 vCPUs (Intel Xeon).", "r²SCAN single point with band energies, 5 runs (12 atoms, 4×4×4 k-mesh): from 10 s (bands at 5 k-points) to 11 s (bands at 30 k-points) on 4 vCPUs (Intel Xeon), summing to 51 s.", "Together these used 6.1 vCPU-minutes and 5 s of an H100."]}}